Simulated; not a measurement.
{"formula": "Sc5ZrRu4", "space_group": "P4/mmm", "property": "Mössbauer parameters", "of": {"nucleus": "99Ru"}, "method": {"name": "r²SCAN", "program": "dft", "known_error": "In our tests its isomer shifts missed 11 measured ones by 0.06 mm/s on average, of a range of 1.9."}, "notes": ["The parameters are for atoms at rest. Velocities are for the γ ray of 89.4 keV. The coupling is eQVzz, for the excited level's tabulated quadrupole moment Q of +231 mb (Stone, IAEA, INDC(NDS)-0833, 2021). A site's number counts its element's sites in the structure's order.", "The hyperfine field rests on the calculated magnetic order, leaves out its orbital and dipolar parts, which can be as large, and isn't given as a value. In our tests on two oxides, with parallel spins, it was 0.9 and 2.9 times the measured one.", "The isomer shift is against Ru metal, from the density at the nucleus by a straight line that is fitted to the measured shifts of 11 sites. Four of those are complex ions, which we calculated in salts of our own choice. We haven't compared this nucleus's calculated couplings with measured ones.", "The gradients are those of the magnetic state, whose order, uneven filling of the orbitals or slight distortion can give a site a gradient or an asymmetry that the structure's symmetry forbids."], "caution": "The crystal's structure or ground state is in some doubt; see the notes after the results.", "structure": {"cell": {"a": 3.205, "c": 17.447}, "sites": [["Sc", "1a", 0, 0, 0], ["Sc", "2g", 0, 0, 0.1815], ["Sc", "2g", 0, 0, 0.3605], ["Zr", "1d", 0.5, 0.5, 0.5], ["Ru", "2h", 0.5, 0.5, 0.092], ["Ru", "2h", 0.5, 0.5, 0.2774]], "relaxed_in": "r²SCAN", "starting_structure": "a calculated one from the Alexandria database"}, "values": {"sites": {"Ru1": {"isomer_shift_mm_per_s": -0.13, "quadrupole_coupling_mm_per_s": -0.03, "Vzz_1e21_V_per_m2": -0.39, "asymmetry": 0, "Vzz_axis": "along c", "contact_hyperfine_field_T": null}, "Ru2": {"isomer_shift_mm_per_s": -0.07, "quadrupole_coupling_mm_per_s": 0.17, "Vzz_1e21_V_per_m2": 2.17, "asymmetry": 0, "Vzz_axis": "along c", "contact_hyperfine_field_T": null}}, "mean_isomer_shift_mm_per_s": -0.1}, "ground_state": {"method": "r²SCAN", "program": "dft", "energy_above_hull_meV_per_atom": 117, "magnetic_order": "ferromagnetic", "kind_of_order_is_decided_in_this_method": false}, "notes_on_the_results": {"notes": ["At Ru1 the calculation gives a contact hyperfine field of +0.4 T, counted as positive along the crystal's net spin moment.", "At Ru2 the calculation gives a contact hyperfine field of zero.", "By Löwdin's projections, Ru1's d orbitals hold 7.63 electrons, and dxy + dx²−y² − (dxz + dyz)/2 − dz² is −0.01, with z along the axis of Vzz; Ru2's d orbitals hold 7.62 electrons, and dxy + dx²−y² − (dxz + dyz)/2 − dz² is −0.02, with z along the axis of Vzz. These counts move charge from anions to cations, so they compare only between sites with like neighbours, and to about 0.03 electron. A positive imbalance makes Vzz more positive, but uneven p orbitals, which aren't counted, often outweigh it.", "The remaining notes are on the crystal's structure and ground state.", "The magnetic order is undecided, since the lowest states are too close to rank with confidence. DFT often gives a metal weak moments that the real one lacks, so this one's may not be real."]}, "run_times": {"this_property": ["r²SCAN single point with electric field gradients, 2 runs (10 atoms, spin-polarised): 35 s (1,024 k-points) and 1.9 min (2,166 k-points) on 16 vCPUs.", "r²SCAN single point (10 atoms, 512 k-points, spin-polarised): 35 s on 16 vCPUs (Intel Xeon).", "Together these used 49 vCPU-minutes."]}}